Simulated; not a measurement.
{"formula": "CaPdBN", "space_group": "P4/nmm", "property": "optical response and colour of a metal", "method": {"name": "r²SCAN", "program": "dft", "known_error": "In our tests on 21 metals, its reflectance near 633 nm missed the measured one by 4 percentage points in the median, but by 19 to 28 in copper, TiN and AuAl₂, and in an earlier test by 38 in VN."}, "notes": ["The spectrum is that of independent particles, without local fields or spin–orbit coupling. The free electrons' damping isn't calculated, but taken as 0.1 eV. The transitions between bands are smeared by 0.1 eV, and their lifetimes, which would smooth peaks and dips, are left out.", "A reflectance is a flat surface's at normal incidence, and the colour is that of its mirror reflection in daylight. They and ε are means over polarisations. The film is free-standing and has that mean ε, and the sunlight is AM1.5G. The sphere is far smaller than the wavelength, and a value for a range is a mean over photon energy. The dip is the lowest clear local minimum from 390 to 750 nm, and its place is only rough.", "The lowest plasmon is taken as the first energy at which ε₁ rises through zero with an ε₂ under 2, or under 5 if that zero is sharp."], "caution": "The crystal's structure or ground state is in some doubt; see the notes after the results.", "structure": {"origin_choice": 2, "cell": {"a": 3.764, "c": 7.604}, "sites": [["Ca", "2c", 0.25, 0.25, 0.3409], ["Pd", "2a", 0.75, 0.25, 0], ["B", "2c", 0.25, 0.25, 0.8326], ["N", "2c", 0.25, 0.25, 0.6538]], "relaxed_in": "r²SCAN", "starting_structure": "a calculated one from the Materials Cloud three-dimensional crystals database, as copied in the data set Massive Atomic Diversity"}, "values": {"unscreened_plasma_energy_of_free_electrons_eV": 1.61, "least_unscreened_plasma_energy_over_polarisations_eV": 0.81, "polarisation_of_plasmon_and_onset": "across c", "lowest_plasmon_eV": null, "interband_onset_eV": null, "reflectance_percent": {"450 nm": 33, "550 nm": 32, "633 nm": 34, "650 nm": 34}, "permittivity_at_633_nm": {"ε1": 7.0, "ε2": 5.3}, "dip_in_reflectance": {"wavelength_nm": 510, "reflectance_percent": 30}, "interband_ε2": {"0.5 eV": 65, "0.75 eV": 11, "1 eV": 2.9, "1.25 eV": 2.5, "1.5 eV": 5.0, "2 eV": 5.3, "3 eV": 11, "5 eV": 4.2}, "colour_CIELAB": {"L*": 63, "a*": 5, "b*": -2, "C*": 5}, "sunlight_absorbed_by_an_opaque_piece_percent": 61, "daylight_through_a_10_nm_film_percent": 52, "width_of_hyperbolic_range_eV": 0.52, "absorption_of_a_small_sphere_in_water_um2_per_um3": {"400 to 700 nm": 14, "700 to 1350 nm": 9.9}, "mean_interband_ε2_from_800_to_2500_nm": 11}, "ground_state": {"method": "r²SCAN", "program": "dft", "energy_above_hull_meV_per_atom": 11, "magnetic_order": "none"}, "notes_on_the_results": {"notes": ["The free electrons' plasma energy is 1.61 eV (1.9 across c and 0.8 along c). The plasmon is given for light polarised across c, where the crystal conducts best. That polarisation's ε₁ first rises through zero at 0.15 eV, but with an ε₂ of 99 that is too damped to count as a plasmon. That polarisation has no plasmon up to 24 eV.", "Up to 8 eV, the mean ε₂ of the transitions between bands has local peaks of 86 at 0.4 eV and 11 at 3.1 eV. For light polarised across c, the ε₂ of the transitions between bands is already over 1 at 0.3 eV, the lowest energy that is looked at, so no onset is given.", "At 633 nm, depending on the polarisation, it reflects 32% across c and 37% along c, a contrast of 5 points.", "Between 0.5 and 5 eV, a small sphere of it in water absorbs with its most prominent peak at 1.15 eV, where its cross-section for each volume is 23 μm² per μm³ and ε is −3.4 + 3.6i for the polarisation that absorbs most. By 5 eV that cross-section has risen further, to 55. The sphere's plasmon needs ε₁ near −3.5 and a small ε₂.", "From 0.62 eV to 1.14 eV the crystal is hyperbolic: ε₁ is negative for one polarisation and positive for another, and in both larger in size than ε₂. The loss matters least at 0.92 eV, where ε is −16 + 6.5i across c and 9.7 + 0.54i along c. Its lower end is set by the negative ε₁, where ε is −50 + 50i across c. Its upper end is set by the negative ε₁, where ε is −3.4 + 3.6i across c.", "The remaining notes are on the crystal's structure and ground state.", "The ground state's bands, in r²SCAN, touch or overlap only slightly, and that functional can close a real gap."]}, "run_times": {"this_property": ["r²SCAN single point with independent-particle optics (8 atoms, 512 k-points, 55 empty bands): 9.7 min on 4 vCPUs (AMD EPYC)."]}}